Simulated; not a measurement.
{"formula": "KFeGaF6", "space_group": "C2/c", "property": "electric field gradients and quadrupole couplings", "method": {"name": "r²SCAN+U (U = 2.5 eV on Fe)", "program": "dft", "known_error": "In our tests on 74 crystals, none a known magnet or with a U, 83 quadrupole couplings lay typically 10% from the measured ones, but small ones can be far off, and in four salts with nearly degenerate d orbitals Fe's Mössbauer splittings were mostly 1.6 to 3 times too large."}, "notes": ["The gradients are for atoms at rest. Vzz is the tensor's principal value of largest size. A coupling is the size of eQVzz/h, for the isotope's tabulated quadrupole moment Q (Stone, IAEA, INDC(NDS)-0833, 2021). A site's number counts its element's sites in the structure's order.", "The gradients are those of the magnetic state, whose order, uneven filling of the orbitals or slight distortion can give a site a gradient or an asymmetry that the structure's symmetry forbids. Where it makes a site's atoms differ, the largest is given. An NQR line leaves out the hyperfine field of that order, which would split it.", "The remaining notes are on the crystal's structure and ground state.", "The crystal's structure is within 0.1 Å of space group P-31c.", "In our tests on five chlorides and bromides, the gap in r²SCAN with a U was up to 1.5 eV too narrow. We have tested no fluoride, whose gap may be several eV too narrow.", "r²SCAN+U can choose the wrong magnetic order, or give one to a crystal that really has none.", "With a U, an order of the d orbitals can distort a crystal far more than it really does."], "caution": "The crystal's structure or ground state is in some doubt; see the notes after the results.", "values": {"sites": {"K": {"Vzz_1e21_V_per_m2": -1.31, "asymmetry": 0.19, "isotope": "39K", "quadrupole_coupling_size_MHz": 1.91, "highest_NQR_line_MHz": 0.962}, "Fe": {"Vzz_1e21_V_per_m2": 18.8, "asymmetry": 0.43}, "Ga": {"Vzz_1e21_V_per_m2": 1.12, "asymmetry": 0.14, "Vzz_axis": "at 65° to its shortest bond (to F)", "isotope": "69Ga", "quadrupole_coupling_size_MHz": 4.61, "highest_NQR_line_MHz": 2.31}, "F1": {"Vzz_1e21_V_per_m2": 7.33, "asymmetry": 0.79}, "F2": {"Vzz_1e21_V_per_m2": 7.56, "asymmetry": 0.73}, "F3": {"Vzz_1e21_V_per_m2": 7.17, "asymmetry": 0.75}}}, "structure": {"cell": {"a": 5.339, "b": 9.292, "c": 11.212, "beta": 90.04}, "sites": [["K", "4a", 0, 0, 0], ["Fe", "4e", 0, 0.3336, 0.25], ["Ga", "4e", 0, 0.667, 0.25], ["F", "8f", 0.1225, 0.4882, 0.8445], ["F", "8f", 0.1656, 0.1962, 0.8466], ["F", "8f", 0.2025, 0.1802, 0.343]], "relaxed_in": "r²SCAN+U (U = 2.5 eV on Fe)", "starting_structure": "a calculated one from the Alexandria database"}, "ground_state": {"method": "r²SCAN+U", "program": "dft", "energy_above_hull_meV_per_atom": 14, "magnetic_order": "ferromagnetic", "kind_of_order_is_decided_in_this_method": false}, "notes_on_the_results": {"notes": ["By Löwdin's projections, Ga's p orbital along the axis of Vzz holds 0.36 electrons, and the two across it 0.38 each on average. These counts move charge from anions to cations, so they compare only between sites with like neighbours, and to about 0.03 electron. In our tests an imbalance of under 0.2 electron followed the gradient poorly.", "The remaining notes are on the crystal's structure and ground state.", "The crystal's relaxation began in space group P-31c with 18 atoms in the primitive cell, and didn't keep that symmetry.", "The magnetic order is undecided, since the lowest states are too close to rank with confidence.", "The gap depends on the order: in r²SCAN+U and on the same k-points, another state, with opposed spins and no net moment, has a gap that is 0.07 eV wider.", "The electrons with a U may settle in several states, and this is the lowest that a search found in this cell."]}, "run_times": {"this_property": ["r²SCAN+U single point with electric field gradients (18 atoms, 147 k-points, spin-polarised): 47 s on 16 vCPUs (Intel Xeon).", "r²SCAN+U single point (18 atoms, 147 k-points, spin-polarised): 63 s on 16 vCPUs (Intel Xeon).", "Together these used 29 vCPU-minutes."]}}